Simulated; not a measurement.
{"formula": "Ge4SeS3", "space_group": "P-1", "property": "a dopant's or impurity's charge states, levels and formation energy", "of": {"defect": "N on S's site", "site": ["S", "2i", 0.2077, 0.6946, 0.1495]}, "series": ["Guests on S's site in Ge4SeS3 (P-1)", "N on S's site in different crystals"], "results": {"r²SCAN+rVV10": {"method": {"name": "r²SCAN+rVV10 supercell at one k-point, searched from several starting structures in PBEsol, corrected for its size, and set against HSE06's band edges, with the energies of the states that are stable or nearly so from a larger supercell of 144 atoms at four k-points", "program": "VASP 6.6.1 for the supercells and the alignment of the band edges, and our DFT code for the host's permittivities, gap in HSE06 and competing phases, with our own scripts for the search, the relaxations and the size correction", "known_error": "As it's run here, 23 levels of single acceptors were 0.20 eV from measured ones on average, or 48% of their mean depth, and mostly too deep. It gave no value for 1 more, which may be the harder ones. The tests of the method as it's run here weren't blind: the calculation, and our rules for which values count, were refined after results on those cases had been seen, though nothing was fitted to them. With earlier builds and no larger supercell, a blind test missed our pass mark on 15 acceptors, whose depths were 0.20 eV from measured ones on average (75% of the mean depth), and mostly too large. Localised holes have come out as much as 0.8 eV too deep, which for Zn in Ga₂O₃ was 108% of the measured depth. Formation energies were checked only for 8 interstitial 3d metals in Si, and were 0.43 eV (16%) from measured ones on average, and mostly too low.", "formation_energies": "They are VASP's, all raised by 0.14 eV, which is our DFT code's difference from it on single points at a charge of −1, each with its own elements. That is because VASP's PAW files here are lighter."}, "values": {"host_band_gap_in_HSE06_eV": 1.62, "stable_charges": [0, -1], "further_charges_may_be_stable": true, "transition_levels": [{"charges": "0/-1", "rests_on": "the carrier's orbital in the distorted cell without it, which avoids self-interaction", "above_valence_band_eV": 0.22, "below_conduction_band_eV": 1.4}], "formation_energy_with_fermi_level_at_valence_band_top_eV": {"+1": 2.62, "0": 2.45, "-1": 2.67}, "formation_energy_with_fermi_level_in_mid_gap_eV": 1.86, "growth_for_these_energies": {"favours_the_defect": "most", "chemical_potentials_from_elements_at_0_K_eV": {"N": -1.03, "S": -0.6}, "in_equilibrium_with": ["the phases into which the crystal would decompose, in its place", "elemental Ge", "N₂ gas at 1000 K and 1 bar", "solid GeS₂ from the Materials Project"]}, "unpaired_electrons": {"0": 1, "-1": 0}}, "bader_charges": {"method": "Bader's partition of r²SCAN+rVV10's density in our DFT code, on VASP's structures and spins, in units of e. They are usually much smaller than formal charges.", "by_the_cell's_charge": {"−1": {"guest": -1.55, "atom_that_it_replaces": -0.86, "nearest_neighbours": [{"element": "Ge", "count": 3, "mean_charge": 0.93, "in_the_perfect_crystal": 0.82}]}}}, "second_code": {"method": "Our DFT code repeated the stable states in r²SCAN+rVV10 as single points on VASP's structures and spins, with its own PAW files and its own energies of the elements. It then searched each for a lower electronic state, with the spin free and the atoms held. The structures, the band edges, any change in a larger supercell and any hydrogen-like estimate are taken from the first calculation, so those aren't checked. For a localised carrier only the closed shell at its structure was repeated, since its energy is taken from that.", "levels_above_valence_band": {"(0/−1)": {"VASP_eV": 0.22, "dft_eV": 0.23, "difference_as_percent_of_the_gap": 0.4}}, "formation_energy_from_the_elements_in_mid_gap": {"VASP_eV": 1.3, "dft_eV": 1.43, "difference_as_percent": 10.6}, "search_by_charge": {"−1": "It found no state more than 0.05 eV lower."}}}, "HSE06": {"method": {"name": "HSE06 supercell at one k-point, with the atoms relaxed from where r²SCAN+rVV10 left them after a search in PBEsol, and corrected for its size, with r²SCAN+rVV10's changes of energy in a larger supercell of 144 atoms at four k-points", "program": "Our DFT code, after the semilocal runs in VASP 6.6.1, with our own scripts for the search, the relaxations and the size correction", "known_error": "As it's run here, 22 levels of single acceptors were 0.12 eV from measured ones on average, or 29% of their mean depth. It gave no value for 2 more, which may be the harder ones. The tests of the method as it's run here weren't blind: the calculation, and our rules for which values count, were refined after results on those cases had been seen, though nothing was fitted to them. It usually binds a localised hole less deeply than the study in r²SCAN does."}, "values": {"host_band_gap_eV": 1.64, "stable_charges": [0, -1], "further_charges_may_be_stable": true, "transition_levels": [{"charges": "0/-1", "above_valence_band_eV": 0.15, "below_conduction_band_eV": 1.48}]}}, "DD-RSH-CAM": {"method": {"name": "DD-RSH-CAM supercell at one k-point, with the atoms relaxed from where r²SCAN+rVV10 left them after a search in PBEsol, and corrected for its size, with r²SCAN+rVV10's changes of energy in a larger supercell of 144 atoms at four k-points", "program": "Our DFT code, after the semilocal runs in VASP 6.6.1, with our own scripts for the search, the relaxations and the size correction", "known_error": "As it's run here, 20 levels of single acceptors were 0.53 eV from measured ones on average, or 122% of their mean depth, and mostly too deep. We count that as a miss. It gave no value for 4 more, which may be the harder ones. The tests of the method as it's run here weren't blind: the calculation, and our rules for which values count, were refined after results on those cases had been seen, though nothing was fitted to them. Localised holes have come out over 1 eV too deep, which for Li in MgO is over 150% of the measured depth."}, "values": {"host_band_gap_eV": 1.57, "stable_charges": null, "transition_levels": null}}}, "formation_energy_from_the_elements_in_mid_gap": {"about": "The guest comes from its element at 0 K, and any atom that it replaces returns to its own, so no compound limits their chemical potentials. The Fermi level is in the middle of HSE06's gap, and each method has its own lowest charge there. The elements have r²SCAN's structures and magnetic orders in each method, but for weak moments and moves worth under 0.05 eV, and any change that r²SCAN found in a larger supercell is added in each. Unless it's noted otherwise, the r²SCAN and rev-vdW-DF2 values are VASP's, shifted by our DFT code's difference from it on single points in r²SCAN. The HSE06 value comes from the same code and supercells as its levels, with no dispersion forces. The rev-vdW-DF2 value comes from single points in VASP on r²SCAN's structures and spins, at each charge within 0.5 eV of the lowest in r²SCAN. HSE06's and rev-vdW-DF2's formation energies haven't been checked against measurements.", "r²SCAN+rVV10": {"program": "VASP, shifted towards our DFT code", "charge": -1, "energy_eV": 1.43}, "HSE06": {"program": "our DFT code", "charge": -1, "energy_eV": 1.62, "by_charge_with_fermi_level_at_valence_band_top_eV": {"0": 2.28, "−1": 2.44}}, "rev-vdW-DF2": {"program": "VASP, shifted towards our DFT code", "charge": -1, "energy_eV": 1.55}, "agreement": {"on_the_sign": "they agree", "spread_eV": 0.19, "spread_as_percent_of_the_mean_size": 12}}, "explaining_quantities": {"about": "These are for the first supercell, and the charges that came out stable, except those whose energy is only an estimate. Each functional relaxes from the last one's structure, and stops once it's predicted to gain under 8 meV more (16 in r²SCAN, after its first step), so distances may be a few hundredths of an Å off its own minimum, or still the last one's. One k-point can split bonds that should be equal, by as much as 6% for a soft centre in a narrow gap, and so a splitting of that size doesn't show a real distortion. A guest's move off its site may be false too. Orbitals are Kohn–Sham ones at the supercell's one k-point, which misses the band edges, and count from that functional's own valence-band top with no correction for the cell's charge, so they aren't transition levels. The nearest atoms needn't all be bonded.", "host_band_edges_on_r²SCAN+rVV10's_structure_with_the_mean_potentials_aligned": {"r²SCAN+rVV10": {"valence_band_top_eV": 0.0, "conduction_band_bottom_eV": 1.24}, "HSE06": {"valence_band_top_eV": -0.19, "conduction_band_bottom_eV": 1.43}}, "host_static_permittivity_in_r²SCAN_principal_values": [16.8, 17.2, 20.9], "r²SCAN+rVV10": {"moments_and_shares": "within VASP's atomic spheres", "nearest_atoms_of_the_replaced_atom_Å": {"Ge": [2.44, 2.44, 2.44]}, "by_charge": {"0": {"nearest_atoms_Å": {"Ge": [1.89, 1.95, 1.97]}, "guest_off_its_site_Å": 0.44, "largest_move_of_a_host_atom_Å": 0.44, "percent_of_the_trapped_carrier_on_the_guest": 13}, "-1": {"nearest_atoms_Å": {"Ge": [1.93, 1.94, 1.94]}, "guest_off_its_site_Å": 0.4, "largest_move_of_a_host_atom_Å": 0.41, "the_cell's_moment_μB": 0, "highest_filled_orbital": {"eV": -0.09, "percent_on_the_guest": 7}, "lowest_empty_orbital": {"eV": 1.4, "percent_on_the_guest": 0}}}}, "HSE06": {"moments_and_shares": "Hirshfeld's and Voronoi's, in our DFT code", "nearest_atoms_of_the_replaced_atom_Å": {"Ge": [2.43, 2.44, 2.44]}, "by_charge": {"+1": {"is_settled": false, "nearest_atoms_Å": {"Ge": [1.91, 1.92, 1.93]}, "guest_off_its_site_Å": 0.55, "largest_move_of_a_host_atom_Å": 0.39, "the_cell's_moment_μB": 0, "highest_filled_orbital": {"eV": -0.25, "percent_on_the_guest": 1}, "lowest_empty_orbital": {"eV": 0.25, "percent_on_the_guest": 7}}, "0": {"nearest_atoms_Å": {"Ge": [1.87, 1.95, 1.96]}, "guest_off_its_site_Å": 0.45, "largest_move_of_a_host_atom_Å": 0.45, "the_cell's_moment_μB": 1, "moment_on_the_guest_μB": 0.14, "highest_filled_orbital": {"eV": -0.16, "percent_on_the_guest": 4}, "lowest_empty_orbital": {"eV": 0.55, "percent_on_the_guest": 12}}, "-1": {"nearest_atoms_Å": {"Ge": [1.92, 1.92, 1.93]}, "guest_off_its_site_Å": 0.42, "largest_move_of_a_host_atom_Å": 0.41, "the_cell's_moment_μB": 0, "highest_filled_orbital": {"eV": -0.11, "percent_on_the_guest": 6}, "lowest_empty_orbital": {"eV": 1.8, "percent_on_the_guest": 0}}}}, "DD-RSH-CAM": {"moments_and_shares": "Hirshfeld's and Voronoi's, in our DFT code", "nearest_atoms_of_the_replaced_atom_Å": {"Ge": [2.44, 2.44, 2.44]}, "by_charge": {"+1": {"is_settled": false, "nearest_atoms_Å": {"Ge": [1.91, 1.91, 1.92]}, "guest_off_its_site_Å": 0.55, "largest_move_of_a_host_atom_Å": 0.41, "the_cell's_moment_μB": 0, "highest_filled_orbital": {"eV": -0.24, "percent_on_the_guest": 0}, "lowest_empty_orbital": {"eV": 0.37, "percent_on_the_guest": 7}}, "-1": {"is_settled": false, "nearest_atoms_Å": {"Ge": [1.91, 1.92, 1.93]}, "guest_off_its_site_Å": 0.41, "largest_move_of_a_host_atom_Å": 0.43, "the_cell's_moment_μB": 0, "highest_filled_orbital": {"eV": -0.11, "percent_on_the_guest": 5}, "lowest_empty_orbital": {"eV": 1.75, "percent_on_the_guest": 0}}}}}, "structure": {"host": {"relaxed_in": "r²SCAN+rVV10", "relaxed_by": "our DFT code", "cell": {"a": 5.773, "b": 5.773, "c": 11.269, "alpha": 101.96, "beta": 101.63, "gamma": 101.46}, "sites": [["Ge", "2i", 0.1141, 0.2519, 0.1172], ["Ge", "2i", 0.2436, 0.6238, 0.6297], ["Ge", "2i", 0.2426, 0.8629, 0.371], ["Ge", "2i", 0.3783, 0.2491, 0.8775], ["Se", "2i", 0.299, 0.2985, 0.3499], ["S", "2i", 0.1939, 0.2135, 0.657], ["S", "2i", 0.2077, 0.6946, 0.1495], ["S", "2i", 0.2966, 0.8087, 0.8512]], "starting_structure": "an ordered model of a disordered alloy, made by putting other elements into a structure from the Materials Project or the Crystallography Open Database and relaxing it with the learned potential PET-OMat"}, "defect_in_r²SCAN+rVV10": {"supercell_vectors_Å": [[2.353, -11.303, 0.0], [-11.546, -0.059, -0.001], [-3.515, 2.827, -10.665]], "the_16_nearest_atoms_from_the_guest_by_charge_Å": {"0": [["Ge", -0.64, 0.48, 1.71], ["Ge", 1.8, 0.52, -0.53], ["Ge", -0.14, -1.88, -0.56], ["Se", 0.32, -2.61, 1.88], ["S", 2.68, 0.2, 1.79], ["S", -2.99, 0.16, 1.73], ["S", 1.94, 3.03, -0.25], ["Se", -0.86, 2.97, 1.88], ["S", -2.56, -2.59, -0.28], ["Ge", -1.6, 1.33, -3.11], ["Ge", -3.66, 0.6, -0.61], ["Ge", -1.4, 3.44, -0.62], ["S", -1.52, -1.08, -3.43], ["S", 0.77, 1.75, -3.4], ["Ge", 1.88, -1.48, -3.11], ["Ge", 2.82, -2.18, 2.13]], "-1": [["Ge", 1.79, 0.49, -0.52], ["Ge", -0.5, 0.38, 1.83], ["Ge", -0.11, -1.87, -0.52], ["S", 2.72, 0.18, 1.83], ["Se", 0.34, -2.65, 1.97], ["S", -2.99, 0.16, 1.74], ["Se", -0.87, 2.98, 1.85], ["S", 1.95, 3.03, -0.24], ["S", -2.56, -2.6, -0.26], ["Ge", -3.61, 0.56, -0.56], ["Ge", -1.57, 1.31, -3.08], ["Ge", -1.37, 3.42, -0.59], ["S", -1.5, -1.11, -3.41], ["S", 0.8, 1.74, -3.41], ["Ge", 1.9, -1.5, -3.09], ["S", 3.21, -2.62, -0.24]]}}}, "notes": {"on all the methods": ["Charges from +1 to −1 were calculated, in a supercell of 64 atoms whose images lie 11.5 Å apart. There, at one mean-value k-point, away from Γ, VASP relaxed 77 defect structures with PBEsol, and then, with r²SCAN+rVV10, the best at each charge that the defect held. A relaxation stops, often at its first step in the second functional, once it is predicted to gain under 4 meV more in the first or 8 meV in the second (16 after its first step), and that gain is counted. One that runs out of steps may have up to 50 meV left. The size correction (after Kumagai and Oba) uses a static permittivity of 17 to 21 by axis. Of the structures in PBEsol, 20 began from random distortions on the reported site, at charges of +1, 0 and −1. Where PBEsol left other forms near the best there, the lowest few were relaxed in r²SCAN+rVV10 too. That stage, with its finds carried to nearby charges, lowered the first supercell's own state by 0.15 eV at +1, 0.14 eV at 0 and 0.08 eV at −1. Each of three sites of S had its own search through the charges. The numbers here are for the site S2, on which the defect costs least in r²SCAN+rVV10, to within 0.05 eV, at a charge of 0.", "The levels on the other sites are only for information, and are from r²SCAN+rVV10's energies in the first supercell, counted from HSE06's valence-band top. On S1 it costs 0.05 eV less in mid-gap, and has (0/−1) at 0.23 eV. On S3 it costs 0.02 eV less in mid-gap, and has (0/−1) at 0.26 eV.", "Only the nearest neighbours are listed, so longer bonds may be left out.", "An element's sites are numbered in the order in which the structure lists them.", "Every value leaves out spin–orbit coupling, which in r²SCAN+rVV10 hardly changes the host's gap.", "The host was relaxed with its symmetry kept. On a coarser k-mesh that both codes took, VASP's gap with the supercell's PAW files differs from our DFT code's in HSE06 by +0.005 eV (+0.3%), and in DD-RSH-CAM by +0.045 eV (+2.9%). The conduction-band bottom is set by our DFT code's gap, so depths below it from VASP's cells would change by as much against VASP's own.", "DD-RSH-CAM's share of exact exchange comes from the electronic permittivity in r²SCAN, and wasn't made self-consistent. Fitted to the screening in the random-phase approximation on r²SCAN's bands, its inverse range is 1.26 Å⁻¹.", "The search can still miss a lower structure. In 91 settled defects of a random sample, twelve further random starting structures at each charge that they held lowered the least energy at some Fermi level by over 0.1 eV in 11, in r²SCAN's first supercell. The median of those falls was 0.4 eV (17% of the gap), and the largest 1.9 eV. Counting unstable charges too, 27 of 424 states fell by over 0.1 eV. This record's values include no such further random structures.", "At a charge of +1, 0 and −1, the stage with random starts replaced the search's earlier state, for a gain of under 0.5 eV. That earlier state didn't go on to any larger supercell or hybrid, where it could be the lower. ", "To scale any error here, 0.1 eV is 6.2% of this crystal's gap in HSE06. The tests and other runs of ours that the methods' notes cite mostly used earlier builds of the programs."], "on r²SCAN+rVV10": ["Aligned by the mean electrostatic potential, HSE06's valence-band top lies 0.19 eV below r²SCAN+rVV10's, and its conduction-band bottom 0.19 eV above r²SCAN+rVV10's, whose gap is 1.24 eV with the supercell's settings. Unless it is said below, a deep level stays put while those edges move, so its depth changes by that edge's shift.", "With r²SCAN+rVV10, VASP also relaxed the states that are stable or nearly so in a larger supercell, of 144 atoms whose images lie 15.3 Å apart, and corrected them likewise. That changed their energies by −0.17 eV at +1, −0.06 eV at 0, +0.01 eV at 0 with the hole trapped and −0.03 eV at −1. In that cell they and the perfect crystal were last relaxed with four k-points in place of one, which by itself changed their energies by up to 0.01 eV, except that a state with a trapped or a widely spread carrier kept one, and takes that change from a state without it. The results include those changes, while the structures and the relaxation that follows a capture are the first cell's. Any other charge takes the change of the nearest one that was repeated without a trapped carrier. Counting from the valence-band top, the first cell alone gave (0/−1) at 0.26 eV.", "At the level (0/−1) the hole is localised on and around one Ge (one with 1 N, 1 S and 1 Se neighbours). Its energy is taken from the orbital that it empties, in the distorted cell with that orbital filled, since r²SCAN would spread it out, and moves with the valence-band top from r²SCAN to HSE06. It isn't known whether the defect can turn positive, since no starting structure put a second hole into the first one's distortion.", "At a charge of −1, it has 3 Ge at 1.94 Å, where S had 3 Ge at 2.44 Å, and lies 0.4 Å off the site. At a charge of 0 the defect has the localised hole. 26% of its orbital is on one Ge, with 13% on one N, 16% in all on two Se and 6% on one S nearby. The Ge's bond to N, of 1.94 Å, shortens by 0.05 Å, its bond to S, of 2.50 Å, shortens by 0.13 Å, and its bond to Se, of 2.62 Å, shortens by 0.12 Å. The Ge moves 0.22 Å relative to those neighbours.", "These energies put the crystal 27 meV per atom above its competing phases of other formulas, which is within the functional's error, so it is taken as level with them, which narrows the chemical potentials' range or fixes them.", "The following capture's numbers are only for information, and aren't settled, since the carrier is loosely trapped, and in an earlier test in GaN such a one's emission came out 0.8 eV too low, or 23% of its gap. At a charge of 0 the defect can capture an electron from the conduction-band bottom, which frees 1.40 eV. The atoms then move, by 2.5 amu^½ Å in mass-weighted distance, and give 0.33 eV to phonons, so the emission peaks at 1.07 eV. Of that relaxation, 0.07 eV is the correction for the cell's size, mostly for the ions' polarisation beyond it. The motion and its forces are only those within the cell. By the forces that set off that motion, the phonons' mean energy is 38 meV, and so the Huang–Rhys factor is 8.7. That makes the band 0.26 eV wide at half its height in the cold, and 0.33 eV at 300 K. The two states' parabolas cross 0.87 eV up, which is the classical barrier to capture without light. Any error in HSE06's gap passes into these energies.", "N₂ is taken as no richer than at 1000 K and 1 bar, and all else is at 0 K.", "At a charge of +1, where it isn't stable, the last carriers may be the band's own, which only so small a cell holds near the defect. At a charge of 0 the hole is no deeper than so loose a carrier can come out too deep, so it may not be localised at all. In GaN, two holes that spread as far over their neighbours as this one still came out about 0.2 eV too deep, or 6% of its gap, in the larger supercell.", "The chemical potentials rest on energies at 0 K in r²SCAN+rVV10, by our DFT code, of the elements, the host and any competing phases, each relaxed within its symmetry and searched for lower magnetic states in small cells. Those phases were picked from lists of known and predicted crystals by earlier calculations and learned potentials' estimates, so one may have been missed. Unmeasured cells that seem to be only the host with a little of the guest weren't counted."], "on HSE06": ["Our DFT code then relaxed the perfect cell and four of the defect's structures in HSE06, on the same lattice but without dispersion forces. The perfect cell's atoms moved by up to 0.02 Å, which gained 0.02 eV, and the defect's structures were given the same moves beforehand. The valence-band top and the gap of 1.64 eV are HSE06's by our DFT code for the crystal's own cell, whose atoms were relaxed likewise, but on a k-mesh and with its symmetry kept. That widened the gap by 0.02 eV.", "A carrier is widely spread in the hybrid. In so small a cell such a hole's exchange with itself and the size correction tend to make its level too deep, and it may really be shallow. The levels beside a charge of +1 aren't settled.", "A charge of +1 isn't counted, since its last carriers are probably the band's own, which only so small a cell holds near the defect.", "At each structure's end our DFT code searched for a lower electronic state, with the net spin free. The atoms were held in that search, so it can miss a state that is lower only once they have moved. For the states that count it found none more than 0.03 eV lower.", "With r²SCAN+rVV10, VASP also relaxed the states that are stable or nearly so in a larger supercell, of 144 atoms whose images lie 15.3 Å apart, and corrected them likewise. That changed their energies by −0.17 eV at +1, +0.01 eV at 0 and −0.03 eV at −1. In that cell they and the perfect crystal were last relaxed with four k-points in place of one, which by itself changed their energies by up to 0.01 eV, except that a state with a trapped or a widely spread carrier kept one, and takes that change from a state without it. HSE06 wasn't run in that cell, and its energies at those charges are given the same changes. Any other charge takes the change of the nearest one that was repeated without a trapped carrier. Where its own hole is spread and not trapped, that state takes the change of the one without it.", "Counting from the valence-band top, the study from r²SCAN+rVV10's energies, in HSE06's gap of 1.62 eV on r²SCAN's structure, has (0/−1) at 0.22 eV. That study's energy at a charge of 0 isn't plain r²SCAN's, whose self-interaction tends to spread a carrier. The trapped hole's energy is taken from its orbital, as calculated in the same structure without that carrier.", "At a charge of −1, it has 3 Ge at 1.92 Å, where S had 3 Ge at 2.43 Å, and lies 0.4 Å off the site. At a charge of 0, with one unpaired electron and 45% of the atoms' spin on one Ge and one N, it has 3 Ge at 1.87 to 1.96 Å, where S had 3 Ge at 2.43 Å, and lies 0.4 Å off the site. At a charge of +1, it has 3 Ge at 1.92 Å, where S had 3 Ge at 2.43 Å, and lies 0.6 Å off the site.", "The defect's own relaxation in HSE06 gained 0.02 eV at +1, 0.01 eV at 0 and 0.01 eV at −1. At a charge of +1 a carrier has a wide orbital, which in so small a cell gains up to 0.09 eV too much by exchange with itself, so it may be bound that much less.", "Of that relaxation, 0.07 eV is the correction for the cell's size, mostly for the ions' polarisation beyond it. The motion and its forces are only those within the cell. By the forces that set off that motion, the phonons' mean energy is 37 meV, and so the Huang–Rhys factor is 11. That makes the band 0.28 eV wide at half its height in the cold, and 0.36 eV at 300 K. The two states' parabolas cross 0.75 eV up, which is the classical barrier to capture without light. Any error in HSE06's gap passes into these energies. Stiff modes rule the phonons' mean energy, so the Huang–Rhys factor is a lower bound. This hybrid's light, as it's calculated here, wasn't checked against measurement. This capture's relaxation rests on one k-point in the first supercell, and has no usable check on more. ", "No starting structure put a second hole into the first one's distortion, so a state with two may lie lower than any here, which would deepen its level or add one."], "on DD-RSH-CAM": ["Our DFT code then relaxed the perfect cell and four of the defect's structures in DD-RSH-CAM, on the same lattice but without dispersion forces. The perfect cell's atoms moved by up to 0.01 Å, which gained 0.01 eV, and the defect's structures were given the same moves beforehand. The valence-band top and the gap of 1.57 eV are DD-RSH-CAM's by our DFT code for the crystal's own cell, whose atoms were relaxed likewise, but on a k-mesh and with its symmetry kept. That widened the gap by 0.01 eV. DD-RSH-CAM's share of exact exchange falls from 100% at short range to 9% at long range, which is the inverse of the crystal's electronic permittivity, and is half way between at 0.4 Å.", "A carrier is widely spread in the hybrid. In so small a cell such a hole's exchange with itself and the size correction tend to make its level too deep, and it may really be shallow. The levels beside a charge of +1 aren't settled.", "A charge of +1 isn't counted, since its last carriers are probably the band's own, which only so small a cell holds near the defect.", "At each structure's end our DFT code searched for a lower electronic state, with the net spin free. The atoms were held in that search, so it can miss a state that is lower only once they have moved. For the states that count it found none more than 0.03 eV lower.", "With r²SCAN+rVV10, VASP also relaxed the states that are stable or nearly so in a larger supercell, of 144 atoms whose images lie 15.3 Å apart, and corrected them likewise. That changed their energies by −0.17 eV at +1, +0.01 eV at 0 and −0.03 eV at −1. In that cell they and the perfect crystal were last relaxed with four k-points in place of one, which by itself changed their energies by up to 0.01 eV, except that a state with a trapped or a widely spread carrier kept one, and takes that change from a state without it. DD-RSH-CAM wasn't run in that cell, and its energies at those charges are given the same changes. Any other charge takes the change of the nearest one that was repeated without a trapped carrier. Where its own hole is spread and not trapped, that state takes the change of the one without it.", "As the Fermi level rises through the gap, the defect's charge seems to go from +1 to −1. (+1/−1) isn't settled, and came out 0.19 eV above the valence-band top and 1.38 eV below the conduction-band bottom. It takes more than one electron at once, but there the charge 0 lies 0.01 eV higher, so near that a negative U isn't shown.", "Counting from the valence-band top, the study from r²SCAN+rVV10's energies, in HSE06's gap of 1.6 eV, has (0/−1) at 0.22 eV. That puts (0/−1) 1.40 eV below HSE06's conduction-band bottom. That study's energy at a charge of 0 isn't plain r²SCAN's, whose self-interaction tends to spread a carrier. The trapped hole's energy is taken from its orbital, as calculated in the same structure without that carrier.", "At a charge of −1, it has 3 Ge at 1.92 Å, where S had 3 Ge at 2.43 Å, and lies 0.4 Å off the site. At a charge of +1, it has 3 Ge at 1.91 Å, where S had 3 Ge at 2.43 Å, and lies 0.5 Å off the site.", "The defect's own relaxation in DD-RSH-CAM gained 0.02 eV at +1, 0.01 eV at 0 and 0.02 eV at −1. At a charge of +1 a carrier has a wide orbital, which in so small a cell gains up to 0.15 eV too much by exchange with itself, so it may be bound that much less.", "The following capture's numbers are only for information, and aren't settled, since one of its two states isn't counted as stable. At a charge of 0 the defect can capture an electron from the conduction-band bottom, which frees 1.39 eV. The atoms then move, by 2.5 amu^½ Å in mass-weighted distance, and give 0.34 eV to phonons, so the emission peaks at 1.05 eV. Of that relaxation, 0.07 eV is the correction for the cell's size, mostly for the ions' polarisation beyond it. The motion and its forces are only those within the cell. By the forces that set off that motion, the phonons' mean energy is 36 meV, and so the Huang–Rhys factor is 9.5. That makes the band 0.26 eV wide at half its height in the cold, and 0.34 eV at 300 K. The two states' parabolas cross 0.80 eV up, which is the classical barrier to capture without light. Any error in DD-RSH-CAM's gap passes into these energies. This capture is at the level (0/−1), 0.19 eV above the valence-band top and 1.39 eV below the conduction-band bottom. That isn't among the levels above, since the state at a charge of 0 misses being stable by 0.01 eV where it comes nearest. In that state, with one unpaired electron and 42% of the atoms' spin on one Ge and one N, it has 3 Ge at 1.88 to 1.96 Å, where S had 3 Ge at 2.43 Å, and lies 0.4 Å off the site.", "No starting structure put a second hole into the first one's distortion, so a state with two may lie lower than any here, which would deepen its level or add one."]}, "run_times": ["HSE06 single point, with a search for lower states, in our DFT code, 2 runs (64 atoms): 274 to 632 s each on 8 vCPUs (Intel Xeon).", "HSE06 relaxation, with a search for lower states, in our DFT code, 5 runs (64 atoms): 433 to 3,985 s each on 8 vCPUs (AMD EPYC, Intel Xeon).", "HSE06 band edges of the host in our DFT code, 2 runs (16 atoms): 40 to 86 s each on 16 vCPUs (Intel Xeon).", "HSE06 relaxation of the host's own cell in our DFT code (16 atoms): 64 s on 8 vCPUs (Intel Xeon).", "DD-RSH-CAM single point, with a search for lower states, in our DFT code, 2 runs (64 atoms): 530 to 638 s each on 8 vCPUs (AMD EPYC, Intel Xeon).", "DD-RSH-CAM relaxation, with a search for lower states, in our DFT code, 5 runs (64 atoms): 1,129 to 2,934 s each on 8 vCPUs (Intel Xeon).", "DD-RSH-CAM band edges of the host in our DFT code, 2 runs (16 atoms): 136 to 268 s each on 16 vCPUs (Intel Xeon).", "DD-RSH-CAM relaxation of the host's own cell in our DFT code (16 atoms): 215 s on 8 vCPUs (Intel Xeon).", "HSE06 single point of a reference in our DFT code, 2 runs (2 to 32 atoms): 8 to 83 s each on 8 vCPUs (AMD EPYC).", "r²SCAN+rVV10 single point, with a search for lower states, in our DFT code, 3 runs (64 atoms): 50 to 180 s each on 8 vCPUs (AMD EPYC, Intel Xeon).", "r²SCAN+rVV10 single point of a reference in our DFT code, 2 runs (2 to 32 atoms): 3 to 7 s each on 8 vCPUs (AMD EPYC)."]}